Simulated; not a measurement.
{"material": "Pnma YScO₃(001) on Im-3m Ta(110)", "what": "A dielectric film's permittivity, and the inverse capacitance of its ideal interface, calculated in r²SCAN+rVV10", "check_against_measurements": "The interface capacitance from this method failed its check against measurements, so it is only an ideal, abrupt interface's and shouldn't be taken for a real device's. On six measured capacitors it did worse than guessing, being about 60 m²/F too low for two of amorphous Al₂O₃, for which sapphire stood in, and from 7 too low to 9 too high for the others. The permittivities were far better than guessing, but also missed the bars that were set beforehand: the static one through a few crystals with soft modes, and the electronic one narrowly.", "cell": {"method": "Both lattices are from r²SCAN+rVV10 in VASP, and the electrode is strained to fit the film. This is the pair's smallest fit, whose faces needn't be those that would grow. The learned potential PET-MAD, with D3's dispersion, relaxed 32 placings and chose the endings and how the two lie. r²SCAN+rVV10 in our DFT code then relaxed the stack to 0.01 eV/Å, within any symmetry that it nearly had, and with the electrode's last 3 Å held where that potential left it. The DFT runs have no spin. It wasn't searched for unstable modes, and nothing tests whether the two would react.", "film": {"bulk_lattice_lengths_A": [5.715, 7.888, 5.417], "atoms": 90, "thickness_between_outer_atoms_A": 23.2, "plane_at_the_interface_before_relaxing": "3 O"}, "electrode": {"bulk_lattice_lengths_A": [3.294, 3.294, 3.294], "atoms": 30, "thickness_between_outer_atoms_A": 9.6, "plane_at_the_interface_before_relaxing": "6 Ta", "strain_in_the_plane": "+0.2% and −2.2%"}, "shortest_distance_across": "1.98 Å, from the electrode's Ta to the film's O"}, "definitions": "The permittivity is along the film's normal. For a film of thickness t, 1/C per area is t/(ε ε₀) plus this one interface's inverse capacitance, and a capacitor's other interface adds its own. t counts from where the film would begin if all its atoms had the density of its middle, and each Å by which that plane is moved into the film adds 11.29/ε m²/F. A negative value only means that the film acts thinner than t. The added oxide thickness is the same quantity in Å of SiO₂. The electrode's imperfect screening is included. A small part of that, the Fermi level's rise within its bands, was worked out from its levels outside the program. Here t counts from 1.34 Å above the electrode's highest atom. Our DFT code's own output counts t from the input's dielectric_boundary, midway between the two sides, and lacks that small part, so it prints another value.", "with_relaxed_ions": {"method": "r²SCAN+rVV10, on 5×4 k-points with 0.15 eV of Gaussian smearing. A charged sheet over the film draws in 3×10¹² electrons per cm², and the values come from a straight line through the potential's change in the film. The ions relax in its field, at 0 K, with the film free along its normal and in shear but clamped in its plane. Constant forces cancel those that the first relaxation left.", "program": "Our DFT code (PAW, 500 eV)", "known_error": "The permittivity was a median of 4% from measurements at room temperature, on 39 crystals, but four of the five measured above 30 came out 18 to 110% too high. The inverse capacitance failed its check, and in trials on about 40 stacks a thicker film, a tighter relaxation or an electrode's finer k-mesh moved it by up to 0.8 m²/F, but for one that then fell into another structure.", "warnings": ["Some of these results are doubtful; see the notes after them."], "errors_from_the_lines_bend_and_any_leak_alone": {"permittivity": 2.0, "inverse_capacitance_m2_per_F": 0.5}, "static_permittivity": 23.9, "inverse_interface_capacitance_m2_per_F": -0.6, "added_oxide_thickness_A": -0.2, "notes_on_the_results": {"warnings": ["The gate stack's results may be inaccurate because the permittivity varies by 8.4% near the middle of the film. Use a thicker film of one material."]}}, "with_frozen_ions": {"method": "r²SCAN+rVV10, on 5×4 k-points with 0.15 eV of Gaussian smearing. A charged sheet over the film draws in 3×10¹² electrons per cm², and the values come from a straight line through the potential's change in the film. The ions are frozen.", "program": "Our DFT code (PAW, 500 eV)", "known_error": "The permittivity was 5% too high on average, against 36 measured crystals. This inverse capacitance wasn't compared with measurements. A k-mesh twice as fine moved it by up to 0.3 m²/F on ten electrodes. VASP repeated it within 0.5 on five of the six stacks that had a value in both codes.", "errors_from_the_lines_bend_and_any_leak_alone": {"permittivity": 0.004, "inverse_capacitance_m2_per_F": 0.03}, "electronic_permittivity": 4.44, "inverse_interface_capacitance_m2_per_F": -1.0, "added_oxide_thickness_A": -0.3}, "bulk_crystal": {"method": "The dielectric response of the film's bulk crystal in r²SCAN+rVV10, along the film's normal, at 0 K and in a fixed cell", "program": "our DFT code", "known_error": "Against measurements, the electronic value was 5% too high on average (41 crystals). The static one was a median of 5% off (43), but up to 60% too high where a mode is soft, and over three times too high in rutile.", "warnings": ["Some of these results are doubtful; see the notes after them."], "pressure_at_this_lattice_GPa": -0.9, "static_permittivity": 23.9, "electronic_permittivity": 4.44, "notes_on_the_results": {"warnings": ["The static dielectric tensor may be off by 0.1% because a polar mode is soft. Rerun with .accuracy('high') and without any SCF tolerance, then compare the two tensors."]}}, "structure": {"about": "As relaxed above. The first 90 atoms are the film's.", "cell_in_the_plane_A": [[5.715, 0.0], [0.0, 7.888]], "symbols": "O O O Y Sc Sc Y O O O O O O Y Sc Sc Y O O O O O O Y Sc Sc Y O O O O O O Y Sc Sc Y O O O O O O Y Sc Sc Y O O O O O O Y Sc Sc Y O O O O O O Y Sc Sc Y O O O O O O Y Sc Sc Y O O O O O O Y Sc Sc Y O O O Ta Ta Ta Ta Ta Ta Ta Ta Ta Ta Ta Ta Ta Ta Ta Ta Ta Ta Ta Ta Ta Ta Ta Ta Ta Ta Ta Ta Ta Ta", "positions_A": "2.07 3.74 40.69; 2.07 0.17 40.69; 0.32 5.90 40.42; 3.07 1.96 39.97; 0.21 7.83 39.90; 0.21 3.97 39.90; 2.59 5.90 39.95; 5.34 1.96 39.65; 4.05 4.47 38.86; 4.05 7.33 38.86; 1.07 4.35 38.14; 1.07 7.45 38.14; 2.53 1.96 37.90; 5.34 5.90 37.37; 2.89 7.86 37.21; 2.89 3.95 37.21; 0.39 1.96 37.10; 3.18 5.90 36.51; 4.60 3.36 36.18; 4.60 0.55 36.18; 1.75 3.38 35.55; 1.75 0.54 35.55; 0.32 5.90 35.22; 3.23 1.96 34.62; 0.00 -0.02 34.52; 0.00 3.93 34.52; 2.48 5.90 34.39; 5.40 1.96 33.81; 3.96 4.46 33.49; 3.96 7.34 33.49; 1.11 4.46 32.85; 1.11 7.34 32.85; 2.54 1.96 32.50; 5.35 5.90 31.92; 2.86 -0.01 31.82; 2.86 3.93 31.81; 0.37 1.96 31.71; 3.18 5.90 31.12; 4.61 3.40 30.79; 4.61 0.51 30.79; 1.76 3.40 30.14; 1.76 0.51 30.14; 0.32 5.90 29.82; 3.23 1.96 29.22; 0.00 -0.02 29.12; 0.00 3.93 29.12; 2.49 5.90 29.01; 5.40 1.96 28.42; 3.97 4.47 28.09; 3.97 7.34 28.09; 1.11 4.46 27.44; 1.11 7.34 27.44; 2.54 1.96 27.11; 5.35 5.90 26.52; 2.86 -0.02 26.41; 2.86 3.93 26.42; 0.37 1.95 26.32; 3.18 5.90 25.71; 4.61 3.39 25.39; 4.61 0.52 25.39; 1.75 3.40 24.75; 1.75 0.53 24.75; 0.32 5.90 24.40; 3.23 1.96 23.84; 0.02 -0.01 23.72; 0.00 3.92 23.72; 2.50 5.88 23.58; 5.40 1.95 23.02; 3.95 4.42 22.70; 3.97 7.34 22.70; 1.10 4.43 22.04; 1.14 7.33 22.06; 2.53 1.94 21.71; 5.35 5.90 21.15; 2.89 0.02 21.03; 2.86 3.88 21.00; 0.35 1.99 20.92; 3.18 5.89 20.41; 4.62 3.43 20.01; 4.71 0.42 20.08; 1.66 3.37 19.31; 1.80 0.43 19.25; 0.32 5.88 19.01; 3.03 1.99 18.14; 5.68 7.85 18.36; 5.60 3.97 18.30; 2.49 5.95 18.36; 5.27 1.94 17.66; 3.68 4.28 17.54; 3.92 7.38 17.47; 0.61 4.56 6.00; 5.36 5.87 8.24; 0.60 4.55 10.61; 5.34 5.87 12.98; 0.71 4.55 15.18; 1.56 7.19 6.00; 0.60 0.61 8.24; 1.55 7.18 10.58; 0.60 0.62 12.94; 1.37 7.20 15.22; 2.51 1.93 6.00; 1.55 3.24 8.24; 2.51 1.93 10.58; 1.56 3.25 12.90; 2.54 1.89 15.00; 3.46 4.56 6.00; 2.51 5.87 8.24; 3.48 4.56 10.60; 2.48 5.86 12.99; 3.57 4.44 15.56; 4.42 7.19 6.00; 3.46 0.61 8.24; 4.41 7.17 10.61; 3.47 0.56 12.90; 4.25 7.23 15.53; 5.37 1.93 6.00; 4.41 3.24 8.24; 5.36 1.92 10.57; 4.44 3.21 13.00; 5.43 1.92 15.64"}, "run_times": ["structure search with the learned potential PET-MAD and D3 (120 atoms): 196 s on 16 vCPUs (Intel Xeon).", "r²SCAN+rVV10 relaxation of the stack in our DFT code (120 atoms): 820 s on 16 vCPUs (AMD EPYC).", "r²SCAN+rVV10 gating of the stack with frozen ions in our DFT code (120 atoms): 739 s on 32 vCPUs (AMD EPYC).", "r²SCAN+rVV10 gating of the stack with relaxed ions in our DFT code (120 atoms): 1,985 s on 60 vCPUs (Intel Xeon).", "r²SCAN+rVV10 dielectric response of the bulk crystal in our DFT code (20 atoms): 73 s on 16 vCPUs (AMD EPYC)."]}